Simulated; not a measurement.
{"material": "amorphous Al₂O₃", "defect": "C in place of O", "method": "These results are calculated by density functional theory, in the hybrid HSE06 unless a key names another functional. The film is modelled by 6 periodic cells, with no surface, which were chosen from 8 for a low energy and a wide gap. First the learned potential PET-MAD-S 1.6 quenched them from the melt at about 60 K/ps, with springs to keep hot anions from pairing. r²SCAN then aged each by keeping whichever of over 100 local disturbances lowered it, and r²SCAN+rVV10 relaxed it to zero stress. Plain r²SCAN then relaxed its atoms once more. Each site is a random O atom of a cell. The film only relaxes about the defect, and isn't melted or annealed with it, so an impurity that was there during growth may be bonded otherwise. Our plane-wave PAW DFT code relaxed each charge at fixed volume and spin, first in r²SCAN (500 eV) from distorted starts and from the neighbouring charges' structures, and then in HSE06 (450 eV) from the best of those, at the k-point (¼, ¼, ¼), with Γ too for the band edges. Spin–orbit coupling and zero-point motion are left out. Charged cells have Kumagai and Oba's correction, and vertical levels that of Gake et al., both in our own code, with the film's dielectric constants from perturbation theory in r²SCAN, at Γ in one to three of its cells.", "known_error": "In our tests, mostly on vacancies, H and main-group guests in oxides and nitrides, a site's thermodynamic level in HSE06 moved by 0.05 eV in VASP at the same structures (root mean square), by 0.2 in a cell four times as large, and by 0.2 with 60% more starts, which moved a mean of six sites by 0.1. Most hardly moved, and a few by 1 eV or more. Those starts moved HSE06's vertical levels by 0.4 eV, and formation energies in both HSE06 and r²SCAN by 0.2, apart from two sites in Si₃N₄. Where we compared them, HSE06's gaps of such cells lay from about 1.5 eV under measured ones (SiO₂ and AlN) to about 1 over (Nb₂O₅), so whether a level near an edge is in a real film's gap isn't settled.", "check_against_measurements": "In HSE06, eleven vertical levels in amorphous oxides were 0.9 eV from measured absorption, photoemission and detrapping energies (root mean square), which misses our bar of 0.6, though an absorption also has the attraction that these leave out. The error in a change was 1.2 eV, against 2.1 for predicting none. HSE06's thermodynamic levels in two silicate glasses failed against redox potentials in melts: under 80% of pairs were in order, and changes were worse than predicting none. A melt compensates each charge and these cells don't, and the errors follow the defect's charge, by about 1 eV for each unit.", "definitions": "A level is the Fermi level at which two relaxed charges are equal in energy, whatever barrier lies between them. A vertical level keeps the atoms of its first charge, and has no attraction between electron and hole. Each method's edges are its own highest filled and lowest empty levels of the same cell with nothing added. They can be tail states, and they and the film's own traps can lie on the miscoordinated atoms that a fast quench leaves. U is the level at which a charge gains an electron less that at which it loses one. It is given only at sites where every carrier is on or beside the defect, so its mean needn't be the difference of the mean levels. A carrier counts as spread if under about half of it lies in a sphere of 15 atoms' volume. So small a cell can't hold a shallow, hydrogen-like state. A state with no unpaired electron is spin-restricted. Each method has its own state of each charge, which is the lowest that it found, except that one with a spread carrier has to be 0.7 eV lower to count, and one with a carrier trapped elsewhere 0.5 eV. Charges that weren't tried can be lower, as the film itself can trap further carriers. A bond is any contact within 0.45 Å of the covalent radii's sum that no third atom bridges at over 80°. Formation energies have the Fermi level at the method's own valence edge, and exchange atoms with graphite and O₂ molecules. They leave out what the glass itself gained, where undoing the defect shows a gain. An atom's spin or share is that in its Voronoi cell.", "charges_tried": ["+2", "+1", "0", "−1", "−2"], "site": "3 of 6", "place_angstrom": [10.73, 7.66, 2.03], "bonds_of_the_O_that_was_there_in_r2scan": "Al at 1.76, Al at 1.82, Al at 1.87 Å", "the_host_cells_atoms_by_number_of_bonds_in_r2scan": {"Al": {"4": 24, "5": 19, "6": 1}, "O": {"2": 4, "3": 59, "4": 3}}, "structure_before_relaxing_made_from_the_r2scan_host": {"lattice_angstrom": [[10.36, -0.039, 0.271], [-0.034, 10.699, -0.003], [0.277, 0.0, 10.578]], "positions_angstrom": {"Al1": [6.64, 3.49, 2.89], "Al2": [4.87, 0.6, 7.61], "Al3": [2.27, 4.06, 1.76], "Al4": [3.29, 3.56, 9.6], "Al5": [0.26, 8.84, 6.88], "Al6": [3.86, 2.22, 3.16], "Al7": [3.17, 7.87, 3.93], "Al8": [5.97, -0.2, 2.23], "Al9": [10.06, 8.43, 10.14], "Al10": [8.07, 2.17, 9.55], "Al11": [4.71, -0.04, 4.65], "Al12": [8.14, 10.13, 8.16], "Al13": [0.46, 6.26, 5.13], "Al14": [3.46, 5.35, 4.43], "Al15": [5.37, 5.02, 0.51], "Al16": [1.55, 4.8, 7.58], "Al17": [7.13, 4.72, 5.48], "Al18": [10.1, 0.79, 10.67], "Al19": [1.89, 7.46, 0.78], "Al20": [8.29, 7.27, 4.02], "Al21": [7.85, 9.95, 4.78], "Al22": [5.95, 6.98, 3.01], "Al23": [2.87, 0.37, 9.79], "Al24": [0.23, 5.87, 2.11], "Al25": [1.54, 1.74, 7.71], "Al26": [4.91, 2.13, 0.48], "Al27": [2.73, 7.64, 8.69], "Al28": [7.89, 6.03, 0.9], "Al29": [6.01, 8.45, 6.64], "Al30": [8.56, 1.35, 2.71], "Al31": [9.77, 3.57, 4.16], "Al32": [2.48, 9.98, 6.29], "Al33": [5.62, 10.11, 9.77], "Al34": [0.95, 1.42, 2.79], "Al35": [4.57, 7.96, 0.97], "Al36": [2.71, 10.08, 2.18], "Al37": [9.54, 3.67, 7.27], "Al38": [4.51, 5.61, 7.4], "Al39": [10.14, 9.27, 2.44], "Al40": [4.81, 3.06, 5.75], "Al41": [7.15, 7.49, 9.43], "Al42": [9.93, 0.85, 5.75], "Al43": [10.46, 4.06, 10.46], "Al44": [6.22, 3.58, 8.28], "O45": [9.73, 6.1, 3.99], "O46": [8.01, 3.18, 8.09], "O47": [0.76, 10.31, 5.93], "O48": [9.71, 9.16, 8.56], "O49": [5.12, 10.07, 6.33], "O50": [7.03, 6.0, 4.34], "O51": [5.39, 2.39, 2.24], "O52": [5.5, 8.72, 2.36], "O53": [8.98, 8.91, 3.73], "O54": [2.1, 6.56, 4.51], "O55": [1.24, 0.91, 9.28], "O56": [1.8, 3.81, 10.6], "O57": [6.08, 3.57, 4.6], "O58": [1.96, 5.85, 1.54], "O59": [8.75, 4.0, 5.64], "O60": [3.99, 3.88, 0.65], "O61": [2.33, 10.07, 0.54], "O62": [8.89, 0.64, 4.27], "O63": [9.52, 5.29, 1.0], "O64": [4.83, 7.33, 7.3], "O65": [8.72, 0.54, 9.47], "O66": [9.81, 9.76, 0.74], "O67": [3.24, 9.4, 4.8], "O68": [7.5, 0.5, 1.72], "O69": [6.82, 5.84, 10.0], "O70": [4.52, 6.76, 4.11], "O71": [0.61, 4.18, 2.72], "O72": [6.48, 0.24, 8.48], "O73": [6.27, 4.9, 6.99], "O74": [6.35, -0.06, 4.04], "O75": [3.4, 4.04, 3.31], "O76": [10.36, 2.04, 7.15], "O77": [5.26, 6.37, 12.15], "O78": [8.5, 10.51, 6.46], "O79": [2.94, 0.8, 7.09], "O80": [3.82, 1.87, 9.85], "O81": [7.62, 7.09, 2.31], "O82": [2.41, 2.12, 2.14], "O83": [4.13, 1.72, 4.85], "O84": [1.13, 10.33, 2.92], "O85": [2.72, 6.01, 7.96], "O86": [10.08, 7.45, 6.29], "O87": [6.79, 4.61, 1.56], "O88": [3.88, 4.59, 5.97], "O89": [6.04, 8.53, 10.32], "O90": [5.19, 0.34, 0.63], "O91": [4.09, 0.24, 2.92], "O92": [7.08, 8.35, 5.21], "O93": [0.41, 2.14, 4.32], "O94": [2.04, 8.68, 7.39], "O95": [2.98, 8.29, 2.2], "O96": [10.09, 1.34, 1.84], "O97": [8.33, 3.04, 3.17], "O98": [6.45, 2.78, 9.97], "O99": [4.09, 10.17, 8.88], "O100": [7.21, 8.49, 7.98], "O101": [10.36, 4.52, 8.72], "O102": [8.67, 7.4, 10.3], "O103": [3.35, 7.56, -0.3], "O104": [0.7, 4.76, 6.04], "O105": [5.34, 2.32, 7.24], "O106": [2.33, 3.29, 8.04], "O107": [1.25, 7.65, 9.76], "O108": [4.68, 4.48, 8.83], "O109": [9.48, 2.62, 10.47], "C110": [10.73, 7.66, 2.03]}}, "gap_in_hse06_ev": 5.53, "gap_in_r2scan_ev": 4.41, "levels": [{"charges": "+2/+1", "above_valence_edge_in_hse06_ev": 2.97, "below_conduction_edge_in_hse06_ev": 2.55, "above_valence_edge_in_r2scan_ev": 2.0}, {"charges": "+1/0", "above_valence_edge_in_hse06_ev": 3.67, "below_conduction_edge_in_hse06_ev": 1.85, "above_valence_edge_in_r2scan_ev": 2.95}, {"charges": "0/−1", "above_valence_edge_in_hse06_ev": 2.79, "below_conduction_edge_in_hse06_ev": 2.74, "above_valence_edge_in_r2scan_ev": 1.61}, {"charges": "−1/−2", "above_valence_edge_in_hse06_ev": 4.39, "below_conduction_edge_in_hse06_ev": 1.13, "above_valence_edge_in_r2scan_ev": 3.61}, {"charges": "+1/−1", "above_valence_edge_in_hse06_ev": 3.23, "below_conduction_edge_in_hse06_ev": 2.3, "above_valence_edge_in_r2scan_ev": 2.28}], "vertical_levels": [{"from_charge": "+2", "to_charge": "+1", "above_valence_edge_in_hse06_ev": 4.58, "below_conduction_edge_in_hse06_ev": 0.94}, {"from_charge": "+1", "to_charge": "+2", "above_valence_edge_in_hse06_ev": 1.16, "below_conduction_edge_in_hse06_ev": 4.37}, {"from_charge": "+1", "to_charge": "0", "above_valence_edge_in_hse06_ev": 5.87, "below_conduction_edge_in_hse06_ev": -0.35, "notes_on_hse06": ["Here it lies within the conduction band."]}, {"from_charge": "0", "to_charge": "+1", "above_valence_edge_in_hse06_ev": 0.74, "below_conduction_edge_in_hse06_ev": 4.79}, {"from_charge": "−1", "to_charge": "0", "above_valence_edge_in_hse06_ev": 1.12, "below_conduction_edge_in_hse06_ev": 4.4}, {"from_charge": "−1", "to_charge": "−2", "above_valence_edge_in_hse06_ev": 5.7, "below_conduction_edge_in_hse06_ev": -0.18, "notes_on_hse06": ["Here it lies within the conduction band."]}, {"from_charge": "−2", "to_charge": "−1", "above_valence_edge_in_hse06_ev": 2.61, "below_conduction_edge_in_hse06_ev": 2.91}], "u_by_charge_in_hse06_ev": {"+1": 0.7, "0": -0.89, "−1": 1.61}, "states_in_hse06": [{"charge": "+2", "unpaired_electrons": 0, "carriers": "on or beside the defect", "lowest_of_the_charges_tried_at_fermi_levels": "below 2.97 eV", "formation_energy_in_r2scan_ev": 4.52, "correction_included_in_hse06_ev": 0.9, "bonds_of_the_added_C": "O at 1.29, Al at 2.03, Al at 2.03 Å", "new_bonds_between_anions": ["O53–C110 at 1.29 Å"], "other_minima": [{"uncorrected_energy_over_this_in_hse06_ev": 0.48, "unpaired_electrons": 2}], "unpaired_electrons_tried_in_either_method": [0, 2], "starts": {"HSE06": 2, "r²SCAN": 17}, "largest_force_ev_per_angstrom": 0.05, "relaxed_positions_of_atoms_that_moved_over_0.15_angstrom": {"Al3": [2.4, 4.09, 1.67], "Al5": [0.2, 8.68, 6.74], "Al8": [5.88, -0.09, 2.18], "Al13": [0.53, 6.14, 5.05], "Al20": [8.46, 7.15, 4.15], "Al21": [7.62, 10.2, 4.83], "Al24": [0.16, 5.56, 2.06], "Al27": [2.58, 7.57, 8.78], "Al29": [6.13, 8.39, 6.52], "Al30": [8.44, 1.29, 2.58], "Al31": [9.62, 3.62, 4.2], "Al34": [0.91, 1.83, 2.71], "Al39": [10.12, 10.0, 2.45], "Al42": [10.06, 0.85, 5.88], "O45": [9.75, 5.61, 4.02], "O48": [9.67, 9.08, 8.42], "O49": [5.35, 10.09, 6.23], "O50": [7.12, 6.08, 4.55], "O53": [9.88, 8.27, 3.18], "O62": [8.89, -0.1, 3.65], "O64": [4.97, 7.27, 7.12], "O68": [7.33, 0.66, 1.48], "O71": [0.56, 3.78, 2.59], "O74": [6.32, 0.22, 3.98], "O78": [8.45, 10.78, 6.33], "O81": [7.72, 7.07, 2.43], "O84": [1.22, 10.66, 2.99], "O86": [9.95, 7.45, 5.88], "O90": [5.02, 0.32, 0.6], "O92": [7.31, 8.49, 5.06], "O93": [0.03, 2.03, 4.28], "O94": [1.94, 8.52, 7.35], "O96": [10.06, 1.19, 1.81], "O97": [8.24, 2.91, 3.22], "C110": [10.53, 7.55, 2.33]}}, {"charge": "+1", "unpaired_electrons": 1, "carriers": "on or beside the defect", "lowest_of_the_charges_tried_at_fermi_levels": "above 2.97 eV and below 3.23 eV", "formation_energy_in_r2scan_ev": 6.52, "correction_included_in_hse06_ev": 0.22, "bonds_of_the_added_C": "O at 1.43, Al at 2.01, Al at 2.02 Å", "new_bonds_between_anions": ["O53–C110 at 1.43 Å"], "atoms_with_most_spin": [{"atom": "C110", "spin": 0.71}, {"atom": "O53", "spin": 0.13, "from_the_added_atom_angstrom": 1.4, "bonds": "C at 1.43, Al at 1.84, Al at 1.84 Å"}], "other_minima": [{"uncorrected_energy_over_this_in_hse06_ev": 0.49, "unpaired_electrons": 1}], "unpaired_electrons_tried_in_either_method": [1, 3], "starts": {"HSE06": 2, "r²SCAN": 21}, "largest_force_ev_per_angstrom": 0.016, "relaxed_positions_of_atoms_that_moved_over_0.15_angstrom": {"Al5": [0.25, 8.67, 6.89], "Al19": [1.79, 7.55, 0.98], "Al20": [8.42, 7.12, 4.04], "Al21": [7.67, 10.16, 4.8], "Al24": [0.18, 5.65, 2.07], "Al27": [2.56, 7.56, 8.86], "Al29": [6.14, 8.4, 6.52], "Al30": [8.51, 1.27, 2.53], "Al34": [0.9, 1.75, 2.71], "Al39": [10.13, 9.71, 2.5], "Al42": [10.08, 0.83, 5.89], "O45": [9.73, 5.62, 4.04], "O49": [5.33, 10.07, 6.25], "O50": [7.08, 6.06, 4.5], "O53": [9.81, 8.2, 3.49], "O62": [8.92, -0.12, 3.59], "O64": [5.0, 7.26, 7.12], "O68": [7.32, 0.7, 1.49], "O71": [0.59, 3.83, 2.62], "O74": [6.32, 0.18, 3.99], "O78": [8.47, 10.75, 6.32], "O84": [1.19, 10.61, 2.97], "O90": [5.03, 0.32, 0.6], "O92": [7.31, 8.46, 5.06], "O93": [0.04, 2.0, 4.28], "O97": [8.26, 2.88, 3.22], "O103": [3.24, 7.58, -0.2], "O107": [1.13, 7.61, 9.92], "C110": [10.47, 7.62, 2.36]}}, {"charge": "0", "unpaired_electrons": 0, "carriers": "on or beside the defect", "formation_energy_in_r2scan_ev": 9.47, "bonds_of_the_added_C": "O at 1.57, Al at 1.93, Al at 1.99, Al at 2.02, Al at 2.24 Å", "new_bonds_between_anions": ["O45–C110 at 1.57 Å"], "other_minima": [{"uncorrected_energy_over_this_in_hse06_ev": 0.32, "unpaired_electrons": 2}], "unpaired_electrons_tried_in_either_method": [0, 2], "starts": {"HSE06": 3, "r²SCAN": 23}, "largest_force_ev_per_angstrom": 0.02, "relaxed_positions_of_atoms_that_moved_over_0.15_angstrom": {"Al1": [6.7, 3.68, 2.76], "Al3": [2.63, 4.08, 1.59], "Al7": [3.01, 7.8, 4.04], "Al9": [9.84, 8.36, 10.16], "Al13": [0.19, 6.05, 4.93], "Al15": [5.49, 5.22, 0.44], "Al17": [7.41, 4.71, 5.57], "Al19": [1.61, 7.28, 0.89], "Al20": [8.46, 7.56, 4.34], "Al21": [7.76, 10.13, 4.8], "Al22": [5.71, 7.31, 2.79], "Al23": [2.99, 0.38, 9.89], "Al24": [0.22, 5.62, 2.2], "Al27": [2.38, 7.52, 8.76], "Al28": [8.31, 6.39, 1.4], "Al31": [9.59, 3.23, 4.34], "Al35": [4.23, 8.17, 0.79], "Al36": [2.79, 9.96, 2.31], "Al39": [10.03, 9.36, 2.37], "Al40": [5.1, 3.3, 5.79], "Al41": [6.93, 7.42, 9.4], "Al44": [6.27, 3.78, 8.36], "O45": [10.06, 6.97, 3.51], "O46": [8.04, 3.3, 8.21], "O48": [9.6, 8.99, 8.52], "O50": [8.48, 5.94, 5.11], "O52": [5.24, 8.94, 2.2], "O53": [8.9, 9.24, 3.73], "O54": [2.07, 6.44, 4.62], "O57": [6.21, 4.0, 4.44], "O58": [1.91, 5.68, 1.7], "O59": [8.65, 3.46, 5.78], "O60": [4.13, 4.02, 0.56], "O61": [2.92, 9.95, 0.59], "O62": [8.73, 0.95, 4.4], "O63": [9.5, 4.99, 1.19], "O64": [4.84, 7.28, 7.09], "O68": [7.59, 0.37, 1.72], "O69": [6.48, 5.74, 9.5], "O71": [0.22, 4.6, 3.61], "O73": [6.21, 4.78, 6.84], "O75": [3.53, 4.11, 3.22], "O77": [5.22, 6.62, 11.92], "O80": [3.81, 1.93, 9.99], "O81": [7.42, 7.06, 2.85], "O82": [2.42, 2.29, 2.15], "O83": [4.4, 1.92, 4.86], "O86": [10.13, 7.56, 5.97], "O87": [6.86, 4.9, 1.52], "O89": [5.8, 8.56, 10.19], "O90": [5.33, 0.49, 0.59], "O91": [3.99, 0.4, 2.99], "O93": [0.52, 2.01, 4.3], "O95": [2.76, 8.17, 2.31], "O99": [4.14, 10.35, 8.81], "O102": [8.37, 7.4, 10.48], "O103": [3.01, 7.47, -0.29], "O104": [0.44, 4.79, 6.2], "O107": [0.94, 7.44, 9.82], "O108": [4.55, 4.41, 8.64], "C110": [10.17, 7.47, 2.03]}}, {"charge": "−1", "unpaired_electrons": 1, "carriers": "on or beside the defect", "lowest_of_the_charges_tried_at_fermi_levels": "above 3.23 eV and below 4.39 eV", "formation_energy_in_r2scan_ev": 11.08, "correction_included_in_hse06_ev": 0.2, "bonds_of_the_added_C": "Al at 1.94, Al at 2.00, Al at 2.02, Al at 2.10 Å", "atoms_with_most_spin": [{"atom": "C110", "spin": 0.78}], "other_minima": [{"uncorrected_energy_over_this_in_hse06_ev": 3.34, "unpaired_electrons": 1, "carriers": "some spread over the cell"}], "unpaired_electrons_tried_in_either_method": [1], "starts": {"HSE06": 2, "r²SCAN": 19}, "largest_force_ev_per_angstrom": 0.022, "relaxed_positions_of_atoms_that_moved_over_0.15_angstrom": {"Al2": [4.8, 0.75, 7.74], "Al3": [2.38, 3.97, 1.65], "Al7": [3.33, 7.89, 3.96], "Al13": [0.67, 6.18, 5.07], "Al14": [3.68, 5.36, 4.33], "Al17": [7.26, 4.95, 5.5], "Al20": [8.91, 7.16, 3.53], "Al22": [6.33, 7.49, 3.6], "Al24": [0.32, 5.6, 1.97], "Al29": [5.81, 8.58, 6.73], "Al34": [0.93, 1.67, 2.72], "Al39": [10.09, 9.42, 2.51], "Al40": [4.94, 3.19, 5.73], "O45": [9.98, 5.57, 3.99], "O48": [9.67, 9.03, 8.49], "O49": [5.0, 10.22, 6.44], "O50": [7.55, 6.39, 4.61], "O52": [5.58, 8.8, 2.46], "O53": [8.76, 8.95, 3.72], "O54": [2.29, 6.51, 4.46], "O57": [6.12, 3.9, 4.54], "O61": [2.29, 10.19, 0.62], "O63": [9.48, 5.16, 0.92], "O64": [4.71, 7.4, 7.4], "O70": [4.72, 6.81, 4.18], "O71": [0.65, 3.81, 2.46], "O74": [6.34, 0.18, 4.07], "O77": [5.1, 6.32, 12.15], "O80": [3.91, 1.83, 9.69], "O83": [4.22, 1.84, 4.87], "O84": [1.08, 10.5, 2.99], "O86": [10.29, 7.5, 6.01], "O92": [6.54, 8.6, 5.13], "C110": [10.55, 7.55, 2.29]}}, {"charge": "−2", "unpaired_electrons": 0, "lowest_of_the_charges_tried_at_fermi_levels": "above 4.39 eV", "formation_energy_in_r2scan_ev": 14.69, "correction_included_in_hse06_ev": 0.83, "bonds_of_the_added_C": "Al at 1.89, Al at 1.96, Al at 2.00, Al at 2.05, Al at 2.31 Å", "unpaired_electrons_tried_in_either_method": [0], "starts": {"HSE06": 1, "r²SCAN": 7}, "largest_force_ev_per_angstrom": 0.025, "relaxed_positions_of_atoms_that_moved_over_0.15_angstrom": {"Al2": [4.82, 0.74, 7.74], "Al3": [2.36, 3.98, 1.66], "Al9": [10.08, 8.24, 10.49], "Al13": [0.64, 6.21, 5.07], "Al14": [3.66, 5.37, 4.32], "Al17": [7.26, 4.96, 5.49], "Al20": [8.91, 7.17, 3.38], "Al22": [6.31, 7.47, 3.61], "Al24": [0.3, 5.65, 1.94], "Al29": [5.81, 8.58, 6.74], "Al34": [0.92, 1.65, 2.73], "Al35": [4.6, 7.93, 1.13], "Al40": [4.94, 3.18, 5.73], "O45": [9.95, 5.62, 3.97], "O48": [9.67, 8.99, 8.63], "O49": [4.99, 10.22, 6.44], "O50": [7.53, 6.38, 4.57], "O52": [5.57, 8.81, 2.48], "O53": [8.77, 8.93, 3.72], "O54": [2.27, 6.52, 4.45], "O57": [6.12, 3.88, 4.54], "O58": [2.03, 5.73, 1.46], "O61": [2.29, 10.2, 0.62], "O63": [9.45, 5.08, 0.93], "O64": [4.71, 7.39, 7.42], "O70": [4.7, 6.82, 4.2], "O71": [0.67, 3.86, 2.49], "O74": [6.33, 0.16, 4.08], "O77": [5.08, 6.32, 12.19], "O80": [3.9, 1.83, 9.69], "O81": [7.51, 6.96, 2.28], "O84": [1.07, 10.5, 2.97], "O86": [10.34, 7.48, 6.17], "O92": [6.54, 8.59, 5.15], "C110": [10.41, 7.54, 2.03]}}]}